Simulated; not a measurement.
{"formula": "Tl3DySb2S6", "space_group": "C2/m", "property": "electric field gradients and quadrupole couplings", "method": {"name": "r²SCAN+rVV10", "program": "our DFT code", "known_error": "In our tests on 74 crystals, 83 quadrupole couplings of various elements lay typically 10% from the measured ones, and within 25% four times in five, though small ones can be far off."}, "notes": ["The gradients are for atoms at rest. Vzz is the tensor's principal value of largest size. A coupling is the size of eQVzz/h, for the isotope's tabulated quadrupole moment Q (Stone, IAEA, INDC(NDS)-0833, 2021). A site's number counts its element's sites in the structure's order.", "Spin–orbit coupling is left out, which can move the gradients at and beside Tl and Sb. In our tests it moved some heavy elements' by next to nothing, and Bi's in Bi₂Se₃ by over half.", "We haven't compared a gradient at Tl1 and Tl2 with measurement, so the known error doesn't cover it.", "Any hyperfine field from the 4f moments of Dy is left out.", "The remaining notes are on the crystal's structure and ground state.", "Dy is calculated as trivalent, with its 4f electrons held in the core, so their moment and levels are left out. Its PAW file is pslibrary's, regenerated with an added f projector that was set by agreement with VASP.", "Without spin–orbit coupling, a narrow gap in r²SCAN+rVV10 of a compound of Sb, Te, Hg or Tl can be too wide as well as too narrow.", "With spin–orbit coupling a gap in r²SCAN+rVV10 is usually too narrow, so it needn't be nearer the real one than the gap without.", "The ground state's values with spin–orbit coupling are our DFT code's without it, plus the changes that VASP finds in r²SCAN, since our DFT code can't add it with our PAW files that hold 4f electrons in the core."], "caution": "The crystal's structure or ground state is in some doubt; see the notes after the results.", "structure": {"cell": {"a": 6.932, "b": 12.007, "c": 7.722, "beta": 107.39}, "sites": [["Tl", "2a", 0, 0, 0], ["Tl", "4g", 0, 0.3342, 0], ["Dy", "2d", 0, 0.5, 0.5], ["Sb", "4h", 0, 0.1666, 0.5], ["S", "4i", 0.2351, 0, 0.7017], ["S", "8j", 0.2337, 0.3342, 0.7033]], "relaxed_in": "r²SCAN+rVV10", "starting_structure": "a calculated one from the Alexandria database"}, "values": {"sites": {"Tl1": {"Vzz_1e21_V_per_m2": -7.83, "asymmetry": 0.38}, "Tl2": {"Vzz_1e21_V_per_m2": -7.84, "asymmetry": 0.2}, "Dy": {"Vzz_1e21_V_per_m2": null}, "Sb": {"Vzz_1e21_V_per_m2": -0.8, "asymmetry": 0.1, "Vzz_axis": "at 56° to its shortest bond (to S)", "isotope": "121Sb", "quadrupole_coupling_size_MHz": 10.6, "highest_NQR_line_MHz": 3.16}, "S1": {"Vzz_1e21_V_per_m2": -7.03, "asymmetry": 0.11, "isotope": "33S", "quadrupole_coupling_size_MHz": 11.8, "highest_NQR_line_MHz": 5.91}, "S2": {"Vzz_1e21_V_per_m2": -6.9, "asymmetry": 0.08, "isotope": "33S", "quadrupole_coupling_size_MHz": 11.6, "highest_NQR_line_MHz": 5.79}}}, "ground_state": {"method": "r²SCAN+rVV10", "program": "our DFT code", "energy_above_hull_meV_per_atom": 26, "magnetic_order_without_4f_moments": "none"}, "notes_on_the_results": {"notes": ["In 10²¹ V/m², Vzz comes out as +5.12 (asymmetry 0.14) at Dy. That isn't given as a value, since the 4f electrons are frozen as a round shell, which leaves out their own gradient.", "By Löwdin's projections, Sb's p orbital along the axis of Vzz holds 0.75 electrons, and the two across it 0.75 each on average. These counts move charge from anions to cations, so they compare only between sites with like neighbours, and to about 0.03 electron. In our tests an imbalance of under 0.2 electron followed the gradient poorly.", "The remaining notes are on the crystal's structure and ground state.", "The ground state's band edges weren't searched for again with spin–orbit coupling, so its gap with that may be too wide."]}, "run_times": {"this_property": ["Our DFT code, r²SCAN+rVV10 single point with electric field gradients (12 atoms, 135 k-points): 17 s on 16 vCPUs (Intel Xeon).", "Our DFT code, r²SCAN+rVV10 single point (12 atoms, 135 k-points): 17 s on 16 vCPUs (Intel Xeon).", "Together these used 9.1 vCPU-minutes."]}}